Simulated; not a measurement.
{"formula": "Ti2ICl5", "space_group": "Amm2", "property": "magnetic ground state among collinear orders", "method": {"name": "r²SCAN+U+rVV10 (U = 1.4 eV on Ti)", "program": "dft", "known_error": "On oxides and halides with a U in our tests, it told rightly whether a magnet has a net moment or is an antiferromagnet in 158 of 184, missed measured ordered moments by 0.3 μB on average, and gave an order to 10 of 11 that really have none. Its competing phases and elements may have used any of our builds. Put on one zero, their energies agreed within 0.13 meV per atom in nine of ten, but about one magnetic run in fifty ended in another state."}, "notes": ["The moments are spins alone, and a site's is that within a sphere whose radius is about 0.4 of its atom's shortest bond.", "The values with spin–orbit coupling rest on a further run, with no atom moved and the spins started along c. All the others leave it out.", "In our tests on five chlorides and bromides, the gap in r²SCAN with a U was up to 1.5 eV too narrow.", "A U can give moments to a compound with one d electron that really has none, as it does the metal SrVO₃, and VO₂, whose ions really pair."], "caution": "Some of these results are doubtful; see the notes after them.", "values": {"magnetic_order": "antiferromagnetic", "kind_of_order_is_decided_in_this_method": true, "net_moment_μB_per_formula_unit": 0.0, "site_moments_μB": {"Ti": [0.75, -0.75]}, "with_spin_orbit": {"sizes_of_spin_moments_μB": {"Ti": 0.75}}, "without_it_on_the_same_k_points": {"sizes_of_spin_moments_μB": {"Ti": 0.75}}, "list_of_orders": [{"order": "spins opposed in all of the Ti–Ti pairs at 2.96 Å, all at 3.03 Å and 1/4 at 6.38 Å", "energy_meV_per_magnetic_atom": -288}, {"order": "spins opposed in all of the Ti–Ti pairs at 2.96 Å, all at 3.03 Å and all at 6.38 Å", "energy_meV_per_magnetic_atom": -288}, {"order": "the ground state's order (spins opposed in all of the Ti–Ti pairs at 2.96 Å, all at 3.03 Å and none at 6.38 Å)", "energy_meV_per_magnetic_atom": -287}, {"order": "spins opposed in none of the Ti–Ti pairs at 2.96 Å, all at 3.03 Å and none at 6.38 Å", "energy_meV_per_magnetic_atom": -214}, {"order": "parallel spins", "energy_meV_per_magnetic_atom": 0}]}, "structure": {"cell": {"a": 5.992, "b": 10.866, "c": 6.699}, "sites": [["Ti", "4c", 0.2529, 0, 0], ["I", "2a", 0, 0, 0.3481], ["Cl", "2b", 0.5, 0, 0.7091], ["Cl", "4d", 0, 0.1523, 0.8601], ["Cl", "4e", 0.5, 0.1564, 0.1342]], "relaxed_in": "r²SCAN+U+rVV10 (U = 1.4 eV on Ti)", "starting_structure": "a calculated one from the Open Quantum Materials Database"}, "ground_state": {"method": "r²SCAN+U+rVV10", "program": "dft", "energy_above_hull_meV_per_atom": 39}, "notes_on_the_results": {"notes": ["By their coarse meshes of k-points, the list's energies can be several meV off.", "Spins are opposed in all of the Ti–Ti pairs at 2.96 Å and in all at 3.03 Å. The spins form alternating (100) layers, 3.0 Å apart.", "No state is clearly lower than this one, of those found from 23 collinear starts. The list's distances and energies, per Ti, are from rougher runs with fewer k-points, on one structure close to the final one. With the two compared states relaxed and with the full k-points, this state lies 73 meV per Ti below parallel spins. The list leaves out further states, from −201 up. In the list, the state at 0 is a metal.", "Parallel spins gain 168 meV per Ti over the state without moments, to which they first led, when they are relaxed from the opposed order's symmetrised structure and larger moments. That shifts atoms by up to 0.17 Å, and the gain includes any tilts or other moves that come with it. The comparison of the orders is with that state.", "The electrons with a U may settle in several states, and this is the lowest that a search found in this cell. A run that starts from free atoms' orbitals, with high parallel spins, ends instead in a metal. That lies 35 meV per atom above the lowest state that a search of the orbitals finds, with both on a starting guess that a learned potential had relaxed and DFT hadn't."]}}